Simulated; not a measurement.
{"formula": "GaVO3", "space_group": "P6_3/mmc", "property": "relaxed structure and formation energy", "method": {"name": "r²SCAN+U (U = 1 eV on V)", "program": "dft", "known_error": "On oxides and halides with a U in our tests, it missed measured formation enthalpies by 0.03 eV per atom and volumes by 1% on average. Its competing phases and elements may have used one too. Put on one zero, their energies agreed within 0.13 meV per atom in nine of ten, but about one magnetic run in fifty ended in another state."}, "notes": ["A learned potential took the relaxation's first steps, and DFT finished it. No distortion of lower symmetry was looked for, except any that an order of spins or orbitals brings, so the crystal may be unstable against one.", "The hull is built from a list of measured and predicted phases of these elements, in the same method. Most of those were relaxed by a learned potential and then loosely by DFT, which in a few left the potential's cell as it was.", "The energies of the metals with a U, and of O₂, F₂ and Cl₂, each have a shift that is fitted to measured formation enthalpies.", "A label such as O1 counts that element's sites, in the structure's order.", "The formation energy is relative to α-Ga, V's fitted energy and O₂'s fitted energy.", "In our tests on oxides, the gap in r²SCAN with a U missed measured ones by 0.5 eV on average, and was about as often too wide as too narrow.", "r²SCAN+U can choose the wrong magnetic order, or give one to a crystal that really has none."], "caution": "Some of these results are doubtful; see the notes after them.", "values": {"formation_energy_eV_per_atom": -2.293, "energy_above_hull_meV_per_atom": 63, "band_gap_eV": 1.31, "gap_is_direct": false, "least_direct_gap_eV": 1.34, "density_g_per_cm3": 5.4, "volume_Å3_per_atom": 10.38, "magnetic_order": "ferromagnetic", "kind_of_order_is_decided_in_this_method": false, "net_moment_μB_per_formula_unit": 2.0, "dimensions_of_bonding": 3, "is_polar": false, "nearest_neighbours_Å": {"Ga–O": 1.85, "V–O": 2.08}, "neighbours": {"Ga": "5 O (3 at 1.85 and 2 at 1.97 Å) [GaO₅ trigonal bipyramid]", "V": "6 O at 2.08 Å [VO₆ octahedron, angles 79 to 101°]", "O1": "3 Ga at 1.85 Å", "O2": "1 Ga at 1.97 Å and 3 V at 2.08 Å"}, "shortest_distances_of_other_pairs_Å": {"Ga–Ga": 3.21, "V–V": 3.21, "Ga–V": 3.45}, "lowest_mixture_of_other_formulas": [{"formula": "Ga2O3", "space_group": "C2/m", "share_of_atoms": 0.5, "formation_energy_eV_per_atom": -2.176, "structure_is_from": "the Materials Project"}, {"formula": "V2O3", "space_group": "C2/c", "share_of_atoms": 0.5, "formation_energy_eV_per_atom": -2.517, "structure_is_from": "the Materials Project"}], "energy_above_that_mixture_meV_per_atom": 53}, "structure": {"cell": {"a": 3.212, "c": 11.615}, "sites": [["Ga", "2c", "1/3", "2/3", 0.25], ["V", "2a", 0, 0, 0], ["O", "2b", 0, 0, 0.25], ["O", "4f", "1/3", "2/3", 0.0805]], "relaxed_in": "r²SCAN+U (U = 1 eV on V)", "before_relaxation": {"source": "a calculated one from the Alexandria database", "space_group": "P6_3/mmc", "cell": {"a": 3.261, "c": 11.756}, "sites": [["Ga", "2c", "1/3", "2/3", 0.25], ["V", "2a", 0, 0, 0], ["O", "2b", 0, 0, 0.25], ["O", "4f", "1/3", "2/3", 0.0806]]}}, "notes_on_the_results": {"notes": ["In a separate calculation of its elastic constants at 0 K, a strain lowered the structure's energy, so it came out mechanically unstable. These values are for it undistorted.", "The crystal lies 63 meV per atom above another structure of this formula, one from our own calculations in space group C2/c. That structure has a formation energy of −2.356 eV per atom and 10.8 Å³ per atom, and is listed with 20 atoms in its primitive cell. On its own mesh of k-points, that structure's gap is 1.6 eV in r²SCAN+U (a full calculation may find another magnetic order, and a gap that differs by about 1 eV).", "The relaxed crystal is itself among the listed phases, one from Alexandria.", "The magnetic order is undecided, since the lowest states are too close to rank with confidence.", "The gap depends on the order: in r²SCAN+U and on the same k-points, another state, with opposed spins and no net moment, has a gap that is 0.09 eV wider.", "Occupations of the d shells' natural orbitals, out of 1 for each spin, with U = 1 eV on V: V, majority 0.99 × 2, 0.25 × 2, 0.08 and minority 0.21 × 2, 0.06 × 3.", "The electrons with a U may settle in several states, and this is the lowest that a search found in this cell.", "The band gap is indirect, from a point near k = (0.29, 0.26, 0) to K. At their nearest, the two edges' k-points lie 0.23 Å⁻¹ apart. Both edges of the gap belong to the majority spin. The least direct gap within one spin lies at a point near k = (0.31, 0.31, 0). Here k is in the reciprocal axes of the conventional cell."]}, "run_times": {"relaxation_and_ground_state": ["The learned potential PET-OMat, first guess at the structure, which DFT may not use (10 atoms): 8 s on 4 vCPUs (AMD EPYC).", "r²SCAN+U single point, 13 runs: from 6 s (10 atoms, 98 k-points, spin-polarised) to 27 s (10 atoms, 576 k-points, spin-polarised) on 4 vCPUs, summing to 2.5 min.", "r²SCAN+U single point, 3 runs (spin-polarised): from 13 s (40 atoms, 24 k-points, light settings) to 16 s (20 atoms, 288 k-points) on 16 vCPUs (AMD EPYC), summing to 43 s.", "r²SCAN+U search for the lowest filling of the orbitals, 2 runs (10 atoms, 50 k-points, spin-polarised, light settings): 5 to 72 s each on 4 vCPUs.", "r²SCAN+U relaxation (10 atoms, 98 k-points, spin-polarised, 7 steps): 11 s on 4 vCPUs (AMD EPYC).", "r²SCAN+U single point with band energies (10 atoms, 576 k-points, bands at 80 k-points, spin-polarised): 10 s on 16 vCPUs (AMD EPYC).", "r²SCAN+U single point with band energies, 2 runs (10 atoms, 576 k-points, spin-polarised): 14 s (bands at 8 k-points) and 15 s (bands at 11 k-points) on 4 vCPUs (AMD EPYC).", "Together these used 32 vCPU-minutes."]}}